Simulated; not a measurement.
{"formula": "Ti2Sn3O10", "space_group": "Cmm2", "property": "band gap under pressure", "method": {"name": "r²SCAN, from cells of slightly less and more volume with the shape and atoms relaxed, at 0 K", "program": "dft", "known_error": "In our tests of r²SCAN on nine mostly stiff crystals without moments, the gap's dE/d ln V was on average 1.0 eV from the measured one and its dE/dP 7 meV per GPa, though a soft crystal's error per GPa can be many times that."}, "notes": ["The slopes leave out spin–orbit coupling, which can change them.", "The remaining notes are on the crystal's structure and ground state.", "The gap in r²SCAN is typically 20 to 30% too narrow, by our tests."], "values": {"gap_slope_with_pressure_meV_per_GPa": 13.5, "gap_slope_with_log_volume_eV": -2.89, "least_direct_gap_slope_with_log_volume_eV": -2.89, "hydrostatic_bulk_modulus_GPa": 214}, "structure": {"cell": {"a": 6.634, "b": 6.643, "c": 15.552}, "sites": [["Ti", "2a", 0, 0, 0], ["Ti", "2a", 0, 0, 0.1942], ["Ti", "2a", 0, 0, 0.5923], ["Ti", "2b", 0, 0.5, 0.4989], ["Sn", "2a", 0, 0, 0.3975], ["Sn", "2a", 0, 0, 0.7962], ["Sn", "2b", 0, 0.5, 0.0977], ["Sn", "2b", 0, 0.5, 0.2973], ["Sn", "2b", 0, 0.5, 0.692], ["Sn", "2b", 0, 0.5, 0.8984], ["O", "4d", 0.297, 0, 0.1965], ["O", "4d", 0.2971, 0, 0.9987], ["O", "4d", 0.3008, 0, 0.5899], ["O", "4d", 0.3058, 0, 0.7954], ["O", "4d", 0.3085, 0, 0.4012], ["O", "4e", 0, 0.1869, 0.0973], ["O", "4e", 0, 0.1912, 0.2928], ["O", "4e", 0, 0.191, 0.6906], ["O", "4e", 0, 0.1909, 0.9018], ["O", "4e", 0, 0.1989, 0.5008]], "relaxed_in": "r²SCAN", "starting_structure": "a calculated one from the Materials Project"}, "ground_state": {"method": "r²SCAN", "program": "dft", "energy_above_hull_meV_per_atom": 32, "band_gap_eV": 2.34, "band_gap_with_spin_orbit_eV": 2.34, "magnetic_order": "none"}, "notes_on_the_results": {"notes": ["With 2% less and more volume (steps of 0.02 in ln V), and the shape and atoms relaxed, the pressure changes by +4.50 and −4.05 GPa, which is a bulk modulus of 214 GPa. Each 1% of volume changes a by 0.40%, b by 0.41% and c by 0.19%.", "The r²SCAN gap changes by +60 meV when squeezed and by −56 meV when stretched, so dE/d ln V is −2.89 eV and dE/dP is 13.5 meV per GPa.", "The gap stays direct, so the least direct gap has nearly the same slope."]}, "run_times": {"this_property": ["r²SCAN relaxation in a fixed cell, 6 runs (30 atoms, 120 k-points): from 36 s (3 steps) to 86 s (7 steps) on 16 vCPUs (AMD EPYC), summing to 6.0 min.", "r²SCAN single point with band energies, 3 runs (30 atoms, 32 k-points): from 22 s (bands at 36 k-points) to 23 s (bands at 40 k-points) on 16 vCPUs (AMD EPYC), summing to 68 s.", "Together these used 1.9 vCPU-hours."]}}